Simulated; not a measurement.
{"formula": "SrLa2O4", "space_group": "Cmcm", "property": "effective masses", "method": {"name": "r²SCAN without spin–orbit coupling or phonons, as the bare bands' conductivity masses, averaged over each edge's carriers at 300 K", "program": "The DFT code and BoltzTraP2 26.3.1", "known_error": "In our tests against HSE06 with spin–orbit coupling, r²SCAN's mean masses were 8% off for the electrons of 12 semiconductors and 13% off for the holes of nine, which were mostly too light."}, "notes": ["A carrier's mass is the harmonic mean over directions.", "The distance to the next band is the least at one k-point, among the states within 0.1 eV of the edge.", "Coordinates of k are in the reciprocal axes of the conventional cell.", "The remaining notes are on the crystal's structure and ground state.", "The gap in r²SCAN is typically 20 to 30% too narrow, by our tests."], "caution": "The crystal's structure or ground state is in some doubt; see the notes after the results.", "values": {"electron_mass_mₑ": 0.89, "electron_masses_by_direction_mₑ": {"along a": 0.65, "along b": 0.88, "along c": 1.5}, "electron_density_of_states_mass_mₑ": 0.94, "effective_density_of_conduction_states_at_300_K_per_cm3": 2.3e+19, "conduction_bottom_at": "zone-boundary point k = (0, 1, 0)", "distance_to_the_next_conduction_band_eV": 0.17, "hole_mass_mₑ": 2.3, "hole_masses_by_direction_mₑ": {"along c": 0.84, "along a": 15, "along b": 18}, "hole_density_of_states_mass_mₑ": 5.5, "effective_density_of_valence_states_at_300_K_per_cm3": 3.3e+20, "valence_top_at": "Γ", "distance_to_the_next_valence_band_eV": 0.12}, "structure": {"cell": {"a": 3.558, "b": 11.897, "c": 11.508}, "sites": [["Sr", "4c", 0, 0.113, 0.25], ["La", "8f", 0, 0.3682, 0.075], ["O", "4a", 0, 0, 0], ["O", "4c", 0, 0.4705, 0.25], ["O", "8f", 0, 0.2667, 0.6112]], "relaxed_in": "r²SCAN", "starting_structure": "a calculated one from the Materials Project"}, "ground_state": {"method": "r²SCAN", "program": "dft", "energy_above_hull_meV_per_atom": 78, "magnetic_order": "none"}, "notes_on_the_results": {"notes": ["The remaining notes are on the crystal's structure and ground state.", "Another structure of this formula, one from the Materials Project in space group Pnma, lies 35 meV per atom below the crystal."]}, "run_times": {"this_property": ["r²SCAN single point with band energies, 2 runs (14 atoms, 48 k-points): 10 s (bands at 1 k-point) and 24 s (bands at 54 k-points) on 4 vCPUs (AMD EPYC).", "r²SCAN single point with band energies, 5 runs (14 atoms, 48 k-points): from 18 s (bands at 255 k-points) to 22 s (bands at 283 k-points) on 16 vCPUs (AMD EPYC), summing to 99 s.", "BoltzTraP2, band interpolation and Boltzmann transport (14 atoms, 8 bands, 699 irreducible k-points): 23 s on 4 vCPUs (AMD EPYC).", "Together these used 30 vCPU-minutes."]}}